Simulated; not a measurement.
{"formula": "Ti4Fe8GeSi3", "space_group": "R-3m", "property": "spin–orbit splittings at the band edges", "method": {"name": "r²SCAN with spin–orbit coupling", "program": "dft", "known_error": "In our tests on 11 semiconductors with no atom heavier than tellurium, r²SCAN's split-off energies were typically 5% under the measured ones (in Carrier and Wei, arXiv:cond-mat/0403409), while its gaps are usually too narrow, and its spin splittings have had only one test against measurement (Sakano et al., arXiv:1205.3005)."}, "notes": ["The bands, and so the gap, were made self-consistent with spin–orbit coupling, with no atom moved.", "The crystal has an inversion, which with time reversal keeps every level twofold, so no band's spins are split.", "Coordinates of k are in the reciprocal axes of the conventional cell.", "The remaining notes are on the crystal's structure and ground state.", "r²SCAN puts the magnetic metals Cr, Fe and Co too low in energy beside many of their compounds, so one that has been made can seem unstable, most of all where that element is among its competing phases.", "In an intermetallic compound, boride, carbide or silicide of a transition metal, the gap in r²SCAN can be too wide as well as too narrow."], "values": {"r²SCAN_gap_without_the_coupling_eV": 0.71, "r²SCAN_gap_with_the_coupling_eV": 0.69, "valence_top_at": "Γ", "conduction_bottom_at": "zone-boundary point k = (0, 0.5, 1)", "valence_spin_splitting_meV": 0, "valence_spin_splitting_coefficient_α_eV_Å": 0, "conduction_spin_splitting_meV": 0, "conduction_spin_splitting_coefficient_α_eV_Å": 0}, "structure": {"cell": {"a": 4.007, "c": 39.273}, "sites": [["Ti", "6c", 0, 0, 0.1253], ["Ti", "6c", 0, 0, 0.3756], ["Fe", "6c", 0, 0, 0.0636], ["Fe", "6c", 0, 0, 0.1874], ["Fe", "6c", 0, 0, 0.3116], ["Fe", "6c", 0, 0, 0.4378], ["Ge", "3a", 0, 0, 0], ["Si", "3b", 0, 0, 0.5], ["Si", "6c", 0, 0, 0.2495]], "relaxed_in": "r²SCAN", "starting_structure": "a guess, made by putting other elements into another crystal's structure, and relaxing or resizing it with learned potentials"}, "ground_state": {"method": "r²SCAN", "program": "dft", "energy_above_hull_meV_per_atom": 25, "magnetic_order": "none"}, "notes_on_the_results": {"notes": ["Without the coupling, the valence edge at Γ has three levels within 9.5 meV. With it, the second pair of levels there lies 23 meV lower than the first, and the third 30 meV lower. The closest fit to one threefold level has a split-off energy of 25 meV, with the reverse of the coupling's sign in p orbitals. That doesn't count as a value, since unrelated levels can fit so small an energy by chance.", "Without the coupling, the conduction edge isn't a threefold level that lies clear of the other bands, so it gets no split-off energy."]}, "run_times": {"this_property": ["r²SCAN+SOC single point with band energies (16 atoms, 100 k-points, with a search for the band edges over many further k-points): 22 s on 16 vCPUs (AMD EPYC)."]}}